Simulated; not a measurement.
{"formula": "Rh5Zn2SnB2", "space_group": "P4/mbm", "property": "orbital make-up of the electronic states", "method": {"name": "r²SCAN, with Löwdin's projections of the states", "program": "our DFT code", "known_error": "In our tests on 61 crystals, our DFT code and VASP agreed within 0.05 eV on a centre and 1 point on a share nine times in ten, but another choice of orbitals often changes a share by 10 to 60% of itself, and typically moves a centre by 0.1 eV, or by 0.3 for an early metal's d and 0.7 for a metal's p."}, "notes": ["Our DFT code projects the states on free atoms' orbitals, made orthogonal by Löwdin's method, and our own script averages over energy, so counts and shares are approximate.", "A shell's centre is the mean energy of the middle 80% of its filled states, over all its element's atoms, and its marks are the means around their 10% and 90% points. Its count includes its share of the bonds, so a formally empty shell has one too.", "In our tests against measurement (in arXiv:1505.05245 and arXiv:2007.11150), r²SCAN put the d states of Zn and Cd 1.6 to 3.2 eV too high.", "Energies are from the Fermi level, and states are counted down to −12 eV, or −17 for Zn 3d, Sn 5s, Sn 5p and B 2p. A shell may have gaps between its marks, so its centre is a mean and needn't be a level. Weight in a distant band can pull a mark far out, and the centre too.", "Densities of states are of both spins, and are converged to about 5%, except beside narrow peaks and in dips. Those at the Fermi level are averaged over about 0.1 eV, so beside a steep edge they take in its tail.", "The rest of the states lies in shells that aren't named, such as most elements' outer s, or in no orbital, as between the atoms. Most metals' empty p shells aren't projected on, so their neighbours' counts and shares take in part of that weight.", "These states are calculated without spin–orbit coupling, which would split Sn 5p."], "structure": {"cell": {"a": 9.48, "c": 2.918}, "sites": [["Rh", "2c", 0, 0.5, 0.5], ["Rh", "8j", 0.0765, 0.2199, 0.5], ["Zn", "4g", 0.1754, 0.6754, 0], ["Sn", "2a", 0, 0, 0], ["B", "4g", 0.3772, 0.8772, 0]], "relaxed_in": "r²SCAN", "starting_structure": "a calculated one from the Alexandria database"}, "values": {"filled_shells": {"Rh 4d": {"electrons_per_atom": 8.4, "centre_eV": -3.1, "lower_mark_eV": -6.1, "upper_mark_eV": -1.2}, "Zn 3d": {"electrons_per_atom": 10.0, "centre_eV": -7.42, "lower_mark_eV": -7.7, "upper_mark_eV": -6.9}, "Sn 5s": {"electrons_per_atom": 1.2, "centre_eV": -9.01, "lower_mark_eV": -11.2, "upper_mark_eV": -4.5}, "Sn 5p": {"electrons_per_atom": 2.7, "centre_eV": -4.54, "lower_mark_eV": -8.2, "upper_mark_eV": -1.4}, "B 2p": {"electrons_per_atom": 2.4, "centre_eV": -4.94, "lower_mark_eV": -7.3, "upper_mark_eV": -1.7}}, "states_at_the_fermi_level_per_eV_per_atom": 0.23, "mean_states_per_eV_per_atom_in_ranges_from_the_fermi_level": {"−1.5 to 0 eV": 0.53, "−0.3 to 0 eV": 0.22, "0 to 0.3 eV": 0.21, "0 to 1.5 eV": 0.37}, "shares_at_the_fermi_level_percent": {"Rh 4d": 71, "B 2p": 9, "Sn 5p": 6, "the rest": 13}, "states_at_the_fermi_level_per_eV_per_atom_of_its_element": {"Rh 4d": 0.32, "Zn 3d": 0.004, "Sn 5s": 0.005, "Sn 5p": 0.14, "B 2p": 0.1}}, "ground_state": {"method": "r²SCAN", "program": "our DFT code", "energy_above_hull_meV_per_atom": 93, "magnetic_order": "none"}, "notes_on_the_results": {"notes": ["Within 1.5 eV of the Fermi level the density of states, per eV and atom and averaged over about 0.1 eV, is highest (1.33) at the lower end of that range. Within 1.5 eV of the Fermi level it is lowest (0.19) at +0.10 eV."]}, "run_times": {"this_property": ["Our DFT code, r²SCAN single point with density of states (20 atoms, 192 k-points, 1,078-point k-mesh for the density of states): 72 s on 16 vCPUs (Intel Xeon)."]}}